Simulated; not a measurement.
{"formula": "NaCaVO4", "space_group": "Cmcm", "property": "electric field gradients and quadrupole couplings", "method": {"name": "r²SCAN", "program": "dft", "known_error": "In our tests on 74 crystals, 83 quadrupole couplings of various elements lay typically 10% from the measured ones, and within 25% four times in five, though small ones can be far off."}, "notes": ["The gradients are for atoms at rest. Vzz is the tensor's principal value of largest size. A coupling is the size of eQVzz/h, for the isotope's tabulated quadrupole moment Q (Stone, IAEA, INDC(NDS)-0833, 2021). A site's number counts its element's sites in the structure's order.", "The remaining notes are on the crystal's structure and ground state.", "In a chromate or an alkali metal's vanadate, the gap in r²SCAN can be too wide, as four were by 15 to 23% in our tests."], "caution": "Some of these results are doubtful; see the notes after them.", "values": {"sites": {"Na": {"Vzz_1e21_V_per_m2": -0.53, "asymmetry": 0.47, "Vzz_axis": "at 19° to its shortest bond (to O)", "isotope": "23Na", "quadrupole_coupling_size_MHz": 1.34, "highest_NQR_line_MHz": 0.695}, "Ca": {"Vzz_1e21_V_per_m2": -5.38, "asymmetry": 0.63, "isotope": "43Ca", "quadrupole_coupling_size_MHz": 5.3, "highest_NQR_line_MHz": 1.09}, "V": {"Vzz_1e21_V_per_m2": 2.1, "asymmetry": 0.33, "isotope": "51V", "quadrupole_coupling_size_MHz": 2.64, "highest_NQR_line_MHz": 0.559}, "O1": {"Vzz_1e21_V_per_m2": -1.31, "asymmetry": 0.99, "isotope": "17O", "quadrupole_coupling_size_MHz": 0.809, "highest_NQR_line_MHz": 0.214}, "O2": {"Vzz_1e21_V_per_m2": -1.66, "asymmetry": 0.68, "isotope": "17O", "quadrupole_coupling_size_MHz": 1.03, "highest_NQR_line_MHz": 0.288}}}, "structure": {"cell": {"a": 5.917, "b": 9.263, "c": 7.081}, "sites": [["Na", "4a", 0, 0, 0], ["Ca", "4c", 0, 0.3192, 0.25], ["V", "4c", 0, 0.6453, 0.25], ["O", "8f", 0, 0.2477, 0.5549], ["O", "8g", 0.228, 0.531, 0.25]], "relaxed_in": "r²SCAN", "starting_structure": "a calculated one from the Materials Project"}, "ground_state": {"method": "r²SCAN", "program": "dft", "energy_above_hull_meV_per_atom": 92, "magnetic_order": "none"}, "notes_on_the_results": {"notes": ["Where the asymmetry is near 1, Vzz's sign and axis say little.", "The remaining notes are on the crystal's structure and ground state.", "The crystal lies 92 meV per atom above another structure of this formula, one built by analogy with a form of NaCaAsO₄, in space group Pnma."]}, "run_times": {"this_property": ["r²SCAN single point with electric field gradients (14 atoms, 192 k-points): 12 s on 4 vCPUs (AMD EPYC)."]}}